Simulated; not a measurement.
{"formula": "K2V3O8", "space_group": "P4bm", "property": "surface energy and band edges", "of": {"face": "(1 0 0)", "termination": "K, with O at 0.21 Å and VO at 1.76 Å beneath it as cut"}, "method": {"name": "r²SCAN+U (U = 1 eV on V) on a slab, with HSE06 for the band edges that are marked so", "program": "dft", "known_error": "Magnets with a gap are untested, and on ten faces of other crystals ionisation energies were on average 0.8 eV too low in r²SCAN and 0.4 eV off in HSE06, and up to 1.7 and 1.1 too low. No slab in those tests had a U."}, "notes": ["The slab was started in the crystal's magnetic order, and no other was tried at the face.", "The band edges are the crystal's own, and leave out the face's states in the gap.", "The moments are sizes, for each element's outermost atoms, however deep those lie. Each is within a sphere whose radius is about 0.4 of its atom's shortest bond, so a change in that bond at the face changes the value by that alone.", "The cut isn't flat, but goes round some atoms.", "The cut breaks 25.6 K–O (2.80 to 3.52 Å) and 4.3 V–O (1.95 Å) bonds per nm², for the two new faces together.", "The slab is bare and stoichiometric. A learned potential (PET-OMat) chose its cut and starting positions, from which r²SCAN+U relaxed it, with its middle held. A reconstruction may have been missed.", "The remaining notes are on the crystal's structure and ground state.", "r²SCAN+U can choose the wrong magnetic order, or give one to a crystal that really has none.", "A U can give moments to a compound with one d electron that really has none, as it does the metal SrVO₃, and VO₂, whose ions really pair."], "caution": "Some of these results are doubtful; see the notes after them.", "structure": {"cell": {"a": 8.872, "c": 5.282}, "sites": [["K", "4c", 0.1691, 0.6691, 0], ["V", "2a", 0, 0, 0.461], ["V", "4c", 0.3659, 0.8659, 0.4685], ["O", "2a", 0, 0, 0.7639], ["O", "2b", 0.5, 0, 0.3465], ["O", "4c", 0.3693, 0.8693, 0.7777], ["O", "8d", 0.0866, 0.1921, 0.3533]], "relaxed_in": "r²SCAN+U (U = 1 eV on V)", "starting_structure": "a calculated one from the Materials Project", "slab": {"atoms": 78, "thickness_A": 26.6, "surface_cell": {"a": 5.28, "b": 8.87, "gamma": 90.0}}}, "values": {"surface_energy_J_per_m2": 0.64, "ionisation_energy_eV": 5.25, "electron_affinity_eV": 3.57, "ionisation_energy_hse06_eV": 6.18, "electron_affinity_hse06_eV": 3.2, "gap_at_face_eV": 1.48, "filled_surface_states_above_valence_top_eV": 0.2, "tensile_surface_stress_averaged_over_directions_N_per_m": 0.9, "outer_atoms_move_out_from_slab_middle_A": {"K": -1.37}, "moment_within_spheres_of_topmost_atoms_μB": {"V": 0.01}, "their_moment_within_spheres_in_the_crystal_μB": {"V": 0.04}}, "ground_state": {"method": "r²SCAN+U", "program": "dft", "energy_above_hull_meV_per_atom": 0, "magnetic_order": "ferromagnetic", "kind_of_order_is_decided_in_this_method": false}, "notes_on_the_results": {"notes": ["Those differ slightly, which adds to the error of any difference between the runs, and can by itself fail a check.", "Relaxing moves K atoms by up to 4.0 Å, so the values are of a face that has rearranged, and may no longer end as it was cut.", "The surface energy isn't converged with thickness, or else the two slabs' spins or orbitals are in different states: a thinner slab gives 0.74 J/m².", "In HSE06 the crystal and the slab may have their open shells in different states, so its band edges are less sure.", "The surface stress isn't converged with thickness: a thinner slab gives 0.4 N/m.", "In the slab's middle, the orbitals that have a U started from the crystal's own filling. Near its faces they went on from a thinner slab's, which had started from that too. The free atoms were slightly shaken. Some or all of the outer V ions ended in another filling than the crystal's. The outer ions' other fillings weren't searched, and one may lie lower.", "Another cut of this face gives 0.64 J/m².", "The remaining notes are on the crystal's structure and ground state.", "The magnetic order is undecided, since the lowest states are too close to rank with confidence."]}, "run_times": {"this_property": ["The learned potential PET-OMat, first guess at the structure, which DFT may not use (26 atoms): 7 s on 4 vCPUs (Intel Xeon).", "The learned potential PET-OMat, screening and relaxations of candidate slabs, 8 runs: from 13 s (at most 96 atoms) to 6.6 min (at most 96 atoms, 6 faces) on 16 vCPUs, summing to 28 min.", "r²SCAN+U single point (78 atoms, 9 k-points, spin-polarised, cell with vacuum): 20 min on 16 vCPUs (AMD EPYC).", "r²SCAN+U single point, 2 runs (spin-polarised, cell with vacuum): 19 min (130 atoms, 6 k-points) and 39 min (78 atoms, 49 k-points) on 32 vCPUs (Intel Xeon).", "r²SCAN+U single point, 4 runs (26 atoms, spin-polarised): from 32 s (36 k-points) to 46 s (48 k-points) on 4 vCPUs (AMD EPYC), summing to 2.5 min.", "r²SCAN+U single point, 14 runs (spin-polarised): from 26 s (26 atoms, 60 k-points) to 32 min (182 atoms, 6 k-points, cell with vacuum) on 16 vCPUs, summing to 73 min.", "r²SCAN+U single point, 3 runs (spin-polarised, cell with vacuum): from 19 min (156 atoms, 28 k-points) to 37 min (130 atoms, 42 k-points) on 32 vCPUs (AMD EPYC), summing to 81 min.", "r²SCAN+U relaxation in a fixed cell, 5 runs (spin-polarised): from 49 s (26 atoms, 36 k-points, 6 steps) to 11 min (78 atoms, 8 k-points, cell with vacuum, 27 steps) on 16 vCPUs (AMD EPYC), summing to 20 min.", "r²SCAN+U single point with band energies, 2 runs (78 atoms, 12 k-points, bands at 29 k-points, spin-polarised, cell with vacuum): 4.7 min each on 16 vCPUs (AMD EPYC).", "r²SCAN+U single point with band energies (26 atoms, 16 k-points, bands at 1 k-point, spin-polarised): 22 s on 4 vCPUs (AMD EPYC).", "HSE06 single point with band energies (26 atoms, 16 k-points, bands at 2 k-points, spin-polarised): 50 s on 16 vCPUs (AMD EPYC).", "HSE06 single point, 2 runs (52 atoms, 6 k-points, spin-polarised, cell with vacuum): 62 to 67 min each on 16 vCPUs (AMD EPYC).", "r²SCAN+U single point, out of memory (130 atoms, 42 k-points, spin-polarised, cell with vacuum): 63 s on 32 vCPUs (AMD EPYC).", "Together these used 150 vCPU-hours.", "These runs were for 7 cuts of its faces together."]}}